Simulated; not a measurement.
{"film": "amorphous In–Ga oxide (In:Ga = 2:1)", "defect": "one added H", "method": "Plane-wave PAW DFT in VASP 6.6.1, with the potentials In_d, Ga_d_GW, Zn, O and H, at 450 eV, in a periodic amorphous cell of about 72 metal atoms, made self-consistent at the one k-point (¼, ¼, ¼). Each run begins with a rough one in PBEsol, which in a charged cell gives a BRMIX warning, as it starts from neutral atoms. Every run is a single point at a structure that r²SCAN relaxed in our DFT code, in a cell that a learned potential had quenched. A defect's structure is a minimum from a search about one site. It needn't be the lowest there, nor its charge the stable one. The cell has one defect for about 100 O, and a uniform background cancels any charge. Its O are matched to the perfect film's by the least movement, which also names any vacant site, and a distance from the defect is from the nearest of that site and its H. r²SCAN and LAK are meta-GGAs, and HSE06 is a screened hybrid. A shift is a core electron's binding energy, as XPS sees it, less its element's mean in the perfect cell. An initial-state shift has no hole, and is that of the depth of r²SCAN's 1s level, for the metals too. A shift with the hole comes from the cost in total energy of taking an electron from one atom's O 1s, In 3d, Ga 2p or Zn 2p shell and out of the cell, while the valence electrons relax, without spin, and the atoms and the other core electrons are held. That cost less the 1s level's depth is set against its mean over eight O, or two atoms of that metal, drawn at random from the perfect cell, and the difference is added to the initial-state shift. A defect's cell is aligned with the perfect one on the levels of the half of the atoms that lie furthest from the defect. The atoms described are any hydroxyl's O, the nearest metal to any H on metal and, where electrons are trapped, the nearby metal or pair of metals whose spheres gain most s electrons in r²SCAN. Beside an H, those must also match the metals that hold the electrons in our DFT code. If that leaves no O or no metal, the most changed one is added, which is that within 4 Å whose 1s level the defect moves most, up or down. In, Ga and Zn count as bonded to O within 2.65, 2.35 and 2.5 Å, and to H within 2.45, 2.2 and 2.25, and H to O within 1.3.", "film's_making": "The film is modelled by 8 cubic, periodic and stoichiometric cells of 180 atoms, with no surface and no hydrogen of their own. A learned potential cooled each from a melt, at 10 K/ps from 1,900 to 700 K, at no pressure. r²SCAN relaxed the cells to zero pressure, though a cube keeps a shear stress of about 1 GPa, and aged them: it put a vacancy (neutral, and +2) or a proton at each O, or a hydride beside each metal atom, relaxed, undid that and relaxed again, and kept any form that was over 0.04 eV lower with no O–O or metal–metal bond. A wider search can still find lower ones. A sputtered or ALD film isn't made so, and its structure may differ.", "known_errors": "An initial-state shift can have the wrong sign beside a defect: in our first 450 or so defects, r²SCAN's hole added 0.4 to 1.0 eV at a hydroxyl, and took 0.3 to 1.0 eV from a metal with trapped electrons, 0.2 ± 0.1 from a hydride's metal and 0.1 ± 0.2 from an O beside a vacancy. Beside a charged defect that was alone, with no free carriers, the shifts would be roughly 0.2 eV higher for each positive charge and lower for each negative one, which can be 100% of them, and that isn't added. The few drawn atoms leave the zero of the shifts with a hole unsure by about 0.04 eV, or 8% of a shift of 0.5 eV. In five defects' cells, a cutoff of 600 eV or four k-points moved r²SCAN's shifts by at most 0.01 eV, or 2% of their mean size. Between gases, such shifts were within about 5% of those of PySCF with all electrons, though each metal had only two or three gases. No larger cell was tried, and no second code has repeated a film.", "lab_check": "Against hydroxyls' measured O 1s shifts in eight crystalline hydroxides and oxyhydroxides, r²SCAN's were 14% (0.16 eV) off on average, mostly too small, which passes our bar of 25%. LAK's and HSE06's were 12% off. In amorphous InGaZnO₄, ZnGa₂O₄ and ZnAl₂O₄, seven separations of O 1s from a metal's line, less the same in that metal's own oxide, were 92% (0.23 eV) off in r²SCAN, which misses that bar, though the sources themselves scatter by 0.1 to 0.3 eV. The shifts of metal–metal bonds in GaSe and InSe had the right sign and were 33% too small, but are too few for a test. No shift at a vacancy or a hydride was checked.", "series": "XPS shifts: added H atoms in amorphous In–Ga oxide (In:Ga = 2:1)", "cell": {"name": "cell 4, site 80", "atoms_with_no_defect": "In48 Ga24 O108", "side_Å": 13.19, "film's_density_g/cm³": 6.44}, "charge": "+1", "hydrogen_is": "a hydroxyl", "atoms_within_4_Å_of_the_defect_or_described_below,_by_their_numbers_in_this_cell,_xyz_in_Å": "H 180: 0.00 0.00 0.00; O 82: 0.60 -0.65 -0.40; O 84: -0.13 -0.86 2.25; O 80: -0.81 1.87 1.57; In 16: 1.81 0.57 -1.81; Ga 51: 1.37 -1.81 1.33; In 37: -1.06 -2.34 -0.93; In 17: 0.91 1.02 2.39; O 164: -2.62 -1.30 0.17; O 148: -0.01 1.18 -2.71; O 113: 2.05 2.04 0.80; O 133: 2.57 -0.34 1.83; O 155: 0.14 -3.19 0.65; O 110: -1.96 -1.26 -2.49; In 14: -2.52 -0.92 2.28; Ga 65: -0.69 3.51 0.70; O 130: -0.48 3.47 -1.11; O 87: 3.59 -0.11 -0.93; O 143: 0.63 -2.99 -2.11; Ga 67: -1.14 -0.01 -3.56; In 23: -3.77 0.50 -0.24; O 178: 2.80 -2.77 0.53", "atoms": [{"line": "O 1s of atom 82", "is": "a hydroxyl's O", "neighbours_(and_how_many_O_each_metal_has)": "In at 2.22 Å (5 O), Ga at 2.22 Å (6 O), In at 2.43 Å (6 O); H at 0.971 Å", "from_the_defect_Å": 0.97, "in_the_perfect_film": "Ga at 1.92 Å (5 O), In at 2.09 Å (5 O), In at 2.18 Å (6 O)", "moved_from_there_Å": 0.27, "initial-state_shift_in_r²SCAN_eV": 0.95, "of_which_the_change_from_the_perfect_film_eV": 1.4, "shift_with_the_hole_eV": {"r²SCAN": 1.64, "LAK": 1.8, "HSE06": 1.63}}, {"line": "Ga 2p of atom 51", "is": "the most changed metal within 4 Å", "neighbours": "O at 1.90, 1.95, 1.97, 2.00, 2.14 and 2.22 Å; nearest metal Ga at 2.89 Å", "from_the_defect_Å": 2.63, "in_the_perfect_film": "O at 1.91, 1.92, 1.96, 2.01 and 2.03 Å; nearest metal Ga at 2.81 Å", "moved_from_there_Å": 0.25, "initial-state_shift_in_r²SCAN_eV": 0.16, "of_which_the_change_from_the_perfect_film_eV": 0.29, "shift_with_the_hole_eV": {"r²SCAN": 0.19, "LAK": 0.21, "HSE06": 0.17}}], "other_atoms_within_4_Å": {"columns": "the atom (and its neighbours), its distance from the defect in Å, its initial-state shift in r²SCAN, and the change in that from the perfect film, in eV", "rows": ["O 84 (In3Ga) 2.42 -0.03 0.01", "O 80 (In2Ga) 2.58 -0.02 0.09", "In 16 (5 O) 2.62 0.30 0.26", "In 37 (6 O) 2.73 0.07 0.23", "In 17 (6 O) 2.76 0.09 0.02", "O 164 (In4) 2.93 0.09 0.00", "O 148 (In2Ga) 2.95 -0.01 0.06", "O 113 (In3) 3.00 -0.32 -0.05", "O 133 (In3Ga) 3.17 0.01 0.01", "O 155 (In2Ga, was In2Ga2) 3.25 0.25 0.12", "O 110 (InGa2) 3.41 -0.22 -0.03", "In 14 (6 O) 3.52 -0.22 -0.02", "Ga 65 (4 O) 3.65 0.03 0.01", "O 130 (In2Ga) 3.67 -0.27 -0.01", "O 87 (In2Ga) 3.71 -0.26 0.22", "O 143 (In2Ga, was In3Ga) 3.72 0.02 -0.01", "Ga 67 (4 O) 3.74 -0.39 -0.03", "In 23 (5 O) 3.81 -0.03 -0.04", "O 178 (InGa2) 3.98 -0.14 0.14"]}, "initial-state_shifts_in_r²SCAN_of_the_cell's_107_O_other_than_a_hydroxyl's": {"mean_change_from_the_perfect_film_of_the_12_within_4_Å_eV": 0.05, "greatest_eV": {"here": 0.62, "at_the_same_sites_in_the_perfect_film": 0.6}, "number_over_+0.8_eV": {"here": 0, "at_the_same_sites_in_the_perfect_film": 0}}, "rough_addition_to_the_shifts_beside_the_defect_if_it_were_alone,_with_no_background_or_free_carriers,_as_a_point_charge_in_the_film's_calculated_static_permittivity_eV": 0.17, "mean_seconds_for_one_hole_on_16_vCPUs,_with_the_last_two_starting_from_r²SCAN's_orbitals": {"the start in PBEsol": 266, "r²SCAN": 412, "LAK": 728, "HSE06": 2502}, "run_times": ["r²SCAN ground state, with core levels and field gradients, in VASP, 2 runs (180 to 181 atoms): 623 to 1,107 s each on 16 vCPUs (AMD EPYC, Intel Xeon).", "single points with a core hole in r²SCAN, then LAK, then HSE06, in VASP, 2 runs (181 atoms): 3,166 to 4,655 s each on 16 vCPUs (AMD EPYC, Intel Xeon).", "LAK ground state, with core levels and field gradients, in VASP (181 atoms): 1,088 s on 16 vCPUs (AMD EPYC).", "HSE06 ground state, with core levels and field gradients, in VASP (181 atoms): 2,774 s on 16 vCPUs (AMD EPYC)."]}